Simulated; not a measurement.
{"formula": "CaAgInF6", "space_group": "P4_2nm", "property": "electronic permittivity and Born charges", "method": {"name": "HSE06 perturbation theory, with the ions held, on the structure from r²SCAN", "program": "dft", "known_error": "In our tests of HSE06 on 19 crystals without moments, the electronic permittivity was typically 2% from the measured one, and at worst 35% too low."}, "notes": ["The indices and the reflectance, at normal incidence, hold well below the gap and above the vibrations, and the polarisability is by Clausius and Mossotti's relation. A single permittivity is a mean over directions, and the single index and the reflectance follow from the mean electronic permittivity. The principal indices are listed lowest first, and the birefringence is their spread.", "Tensors have x along a and y in the plane of a and b, and a Born tensor is that of the atom at its site's listed position, with a row for each direction of the field. An element's sites are numbered in the structure's order.", "The structure's stability wasn't tested in HSE06.", "The remaining notes are on the crystal's structure and ground state.", "r²SCAN puts Cu's and Ag's filled d levels too high, so such a compound's gap is typically 1 to 2 eV too narrow, and can close."], "structure": {"cell": {"a": 5.205, "c": 10.516}, "sites": [["Ag", "2a", 0, 0, 0], ["Ca", "2a", 0, 0, 0.3303], ["In", "2a", 0, 0, 0.6659], ["F", "4c", 0.1777, 0.1777, 0.51], ["F", "4c", 0.1974, 0.1974, 0.8078], ["F", "4c", 0.2182, 0.2182, 0.179]], "relaxed_in": "r²SCAN", "starting_structure": "a calculated one from the Alexandria database"}, "values": {"electronic_permittivity": 2.18, "refractive_index": 1.48, "principal_refractive_indices": [1.466, 1.466, 1.494], "birefringence": 0.028, "reflectance_below_the_gap": 0.037, "electronic_polarisability_Å3_per_formula_unit": 9.58, "electronic_permittivity_tensor": [[2.15, 0, 0], [0, 2.15, 0], [0, 0, 2.23]], "born_charges_e": [{"site": "Ag", "mean": 1.32, "tensor": [[1.29, -0.14, 0], [-0.14, 1.29, 0], [0, 0, 1.39]]}, {"site": "Ca", "mean": 2.4, "tensor": [[2.32, -0.13, 0], [-0.13, 2.32, 0], [0, 0, 2.55]]}, {"site": "In", "mean": 3.15, "tensor": [[3.09, -0.15, 0], [-0.15, 3.09, 0], [0, 0, 3.28]]}, {"site": "F1", "mean": -1.14, "tensor": [[-1.06, -0.35, 0.13], [-0.35, -1.06, 0.13], [0.08, 0.08, -1.3]]}, {"site": "F2", "mean": -1.15, "tensor": [[-1.1, -0.38, -0.12], [-0.38, -1.1, -0.12], [-0.12, -0.12, -1.25]]}, {"site": "F3", "mean": -1.14, "tensor": [[-1.19, -0.48, 0.05], [-0.48, -1.19, 0.05], [0.02, 0.02, -1.06]]}]}, "ground_state": {"method": "r²SCAN", "program": "dft", "energy_above_hull_meV_per_atom": 37, "magnetic_order": "none"}, "run_times": {"this_property": ["HSE06 single point (18 atoms, 16 k-points): 15 s on 16 vCPUs (AMD EPYC).", "HSE06 DFPT permittivity and Born charges with their ground state (18 atoms, 16 k-points, further k-points of its own for the field's response): 60 s on 16 vCPUs (AMD EPYC).", "Together these used 20 vCPU-minutes."]}}